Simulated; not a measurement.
{"formula": "Sr2PdGe2", "space_group": "C2/m", "property": "plasma frequency and Fermi velocity", "method": {"name": "r²SCAN", "program": "The DFT code and BoltzTraP2 26.3.1", "known_error": "In our tests on 28 metals, its plasma frequencies missed the measured ones by 13% in the median and were mostly too high, most of all in the magnets Fe and FeSn, at 1.7 and 2.6 times the measured."}, "notes": ["BoltzTraP2 interpolated the bands from 1713 irreducible k-points. The sums over the Fermi surface are at 300 K, without spin–orbit coupling. The plasma frequency is Drude's, unscreened. All electrons are taken to have one mean free path λ, which isn't calculated. Correlations that make electrons heavier are left out."], "structure": {"cell": {"a": 11.508, "b": 4.467, "c": 11.239, "beta": 116.29}, "sites": [["Sr", "4i", 0.0992, 0, 0.3964], ["Sr", "4i", 0.2884, 0, 0.8482], ["Pd", "4i", 0.4379, 0, 0.1817], ["Ge", "4i", 0.0426, 0, 0.9188], ["Ge", "4i", 0.3944, 0, 0.3896]], "relaxed_in": "r²SCAN", "starting_structure": "a calculated one from the Alexandria database"}, "values": {"plasma_frequency_eV": 2.65, "rms_fermi_velocity_1e5_m_per_s": 3.7, "resistivity_times_mean_free_path_1e-16_ohm_m2": 29.3, "lowest_plasma_frequency_eV": 1.12, "highest_plasma_frequency_eV": 3.47, "resistivity_times_mean_free_path_along_best_axis_1e-16_ohm_m2": 18.0, "resistivity_times_mean_free_path_along_worst_axis_1e-16_ohm_m2": 111}, "ground_state": {"method": "r²SCAN", "program": "dft", "energy_above_hull_meV_per_atom": 34, "magnetic_order": "none"}, "notes_on_the_results": {"notes": ["The plasma frequency is 3.47 eV along b, 2.78 at 5° from c and 1.12 at 5° from the normal to the bc plane, with a root mean square of 2.65. On their own k-mesh, these sums have 0.51 states per eV and atom at the Fermi level.", "The resistivity times λ is 18.0 × 10⁻¹⁶ Ω m² along b, 26.5 at 6° from c and 111 at 6° from the normal to the bc plane, with a harmonic mean of 29.3."]}, "run_times": {"this_property": ["r²SCAN single point with band energies, 7 runs (10 atoms, 200 k-points): from 14 s (bands at 112 k-points) to 91 s (bands at 1,713 k-points) on 16 vCPUs, summing to 4.1 min.", "BoltzTraP2, band interpolation and Boltzmann transport, 4 runs (10 atoms, 5 bands): from 2 s (112 irreducible k-points) to 14 s (1,713 irreducible k-points) on 4 vCPUs (AMD EPYC), summing to 23 s.", "Together these used 68 vCPU-minutes."]}}